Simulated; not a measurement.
{"formula": "SrH4P2O6", "space_group": "P-1", "property": "Seebeck coefficient against doping and temperature", "of": {"carriers": "electrons"}, "method": {"name": "Boltzmann equation at a constant relaxation time, on r²SCAN's bands with spin–orbit coupling and without rVV10", "program": "The DFT code and BoltzTraP2 26.3.1", "known_error": "In our only tests with gaps over 1 eV in r²SCAN, on three oxides and TiCoSb, whose gaps reach 2.2 eV, it fell short of all 14 measured coefficients, typically by a third."}, "notes": ["BoltzTraP2 interpolated the bands from 287 k-points that symmetry leaves distinct, and misses further points near the edges by about 1 meV.", "Each mass is that of one parabolic band with as many electrons and the same conductivity or Seebeck coefficient.", "The values without an axis are for grains of all orientations side by side. In so low a symmetry the axes are the conductivity's principal ones, which are found anew at each doping and temperature.", "While one sign of carrier conducts, the coefficient depends on how the relaxation time changes with energy, and not on its length. The second set of values has scattering in proportion to the density of states, which in doped crystals missed measurements by more, nearly always falling short, and sometimes had the wrong sign.", "Doping only moves the Fermi level in the static crystal's bands, which is crude at 10²¹ per cm³. Phonon drag and polarons are left out, and whether the crystal can be so doped or so heated isn't calculated.", "The remaining notes are on the crystal's structure and ground state.", "The gap in r²SCAN+rVV10 is typically 20 to 30% too narrow, by our tests."], "caution": "Some of these results are doubtful; see the notes after them.", "structure": {"cell": {"a": 5.801, "b": 7.171, "c": 7.777, "alpha": 96.42, "beta": 104.84, "gamma": 107.02}, "sites": [["Sr", "2i", 0.1649, 0.2872, 0.4588], ["H", "2i", 0.0895, 0.7305, 0.0809], ["H", "2i", 0.2668, 0.0328, 0.942], ["H", "2i", 0.3481, 0.6045, 0.9469], ["H", "2i", 0.4397, 0.0503, 0.7099], ["P", "2i", 0.1735, 0.7623, 0.2708], ["P", "2i", 0.4511, 0.7259, 0.8377], ["O", "2i", 0.0736, 0.5717, 0.3326], ["O", "2i", 0.0978, 0.928, 0.3506], ["O", "2i", 0.275, 0.1395, 0.0386], ["O", "2i", 0.2891, 0.8567, 0.7847], ["O", "2i", 0.4734, 0.82, 0.3193], ["O", "2i", 0.4862, 0.6018, 0.6842]], "relaxed_in": "r²SCAN+rVV10", "starting_structure": "a measured one from the Crystallography Open Database"}, "values": {"net_doping_per_cm3": [1e+18, 1e+19, 1e+20, 1e+21], "seebeck_coefficient_microvolt_per_K": {"300 K": [-694, -496, -300, -125], "600 K": [-771, -572, -374, -181], "900 K": [-800, -602, -404, -205]}, "seebeck_coefficient_with_scattering_by_density_of_states_microvolt_per_K": {"300 K": [-624, -426, -233, -77], "600 K": [-727, -529, -333, -152], "900 K": [-779, -580, -383, -192]}, "seebeck_coefficient_by_axis_microvolt_per_K": {"best conducting": {"300 K": [-681, -483, -290, -127], "600 K": [-771, -572, -375, -183], "900 K": [-802, -603, -405, -206]}, "second": {"300 K": [-686, -488, -291, -136], "600 K": [-786, -588, -389, -193], "900 K": [-812, -614, -415, -215]}, "third": {"300 K": [-729, -530, -331, -110], "600 K": [-753, -554, -356, -160], "900 K": [-782, -584, -385, -186]}}, "conductivity_over_relaxation_time_1e18_per_ohm_m_s": {"300 K": [0.011, 0.11, 1.1, 9.5], "600 K": [0.0085, 0.085, 0.84, 7.6], "900 K": [0.0068, 0.068, 0.68, 6.3]}, "conductivity_over_relaxation_time_by_axis_1e18_per_ohm_m_s": {"best conducting": {"300 K": [0.017, 0.16, 1.6, 13], "600 K": [0.012, 0.12, 1.2, 11], "900 K": [0.0096, 0.096, 0.95, 8.9]}, "second": {"300 K": [0.0094, 0.094, 0.92, 8.0], "600 K": [0.0073, 0.073, 0.72, 6.8], "900 K": [0.0062, 0.062, 0.62, 5.9]}, "third": {"300 K": [0.0081, 0.081, 0.82, 7.4], "600 K": [0.0063, 0.063, 0.62, 5.3], "900 K": [0.0046, 0.046, 0.46, 4.1]}}, "fermi_level_above_the_conduction_band_bottom_eV": {"300 K": [-0.15, -0.08, -0.02, 0.06], "600 K": [-0.35, -0.23, -0.11, 0.02], "900 K": [-0.58, -0.4, -0.22, -0.02]}, "conductivity_mass_in_electron_masses": {"300 K": [2.5, 2.5, 2.5, 3.0], "600 K": [3.3, 3.3, 3.4, 3.7], "900 K": [4.1, 4.1, 4.2, 4.5]}, "seebeck_mass_in_electron_masses": {"300 K": [4.7, 4.7, 4.7, 4.8], "600 K": [4.3, 4.3, 4.3, 4.0], "900 K": [3.6, 3.6, 3.6, 3.3]}, "highest_power_factor_over_relaxation_time_1e10_W_per_m_K2_s": {"300 K": 16, "600 K": 25, "900 K": 26}, "doping_at_that_power_factor_per_cm3": {"300 K": 6e+20, "600 K": 1e+21, "900 K": 1e+21}, "seebeck_coefficient_at_that_power_factor_microvolt_per_K": {"300 K": -159, "600 K": -184, "900 K": -205}, "gap_of_these_bands_eV": 7.3}, "ground_state": {"method": "r²SCAN+rVV10", "program": "dft", "energy_above_hull_meV_per_atom": 5, "magnetic_order": "none"}, "notes_on_the_results": {"notes": ["The bands have a gap of 7.30 eV, against a gap of 7.30 eV without spin–orbit coupling.", "Within 0.3 eV of their bottom, the conduction bands have minima at the zone-boundary point k = (−0.5, 0.5, 0.5) (one valley) and at a point near k = (0.12, −0.23, 0.35) (2 valleys, 0.01 eV higher). Here k is in the reciprocal axes of the conventional cell. Valleys with a barrier of under 15 meV between them count as one.", "The highest power factor is sought among the dopings of 10¹⁷ to 10²¹ per cm³ that give the coefficient the carriers' own sign, and leave the Fermi level within 0.5 eV of the gap. At 900 K it is still rising at one of those limits."]}, "run_times": {"this_property": ["r²SCAN single point (26 atoms, 36 k-points): 18 s on 4 vCPUs (AMD EPYC).", "r²SCAN single point (26 atoms, 144 k-points): 14 s on 16 vCPUs (AMD EPYC).", "r²SCAN single point with band energies, 3 runs (26 atoms, 36 k-points): from 12 s (bands at 60 k-points) to 15 s (bands at 155 k-points) on 16 vCPUs (AMD EPYC), summing to 40 s.", "r²SCAN+SOC single point with band energies, 2 runs (26 atoms, 36 k-points): 49 s (bands at 76 k-points) and 2.5 min (bands at 251 k-points) on 16 vCPUs (Intel Xeon).", "BoltzTraP2, band interpolation and Boltzmann transport (26 atoms, 19 bands, 287 irreducible k-points): 6 s on 4 vCPUs (AMD EPYC).", "BoltzTraP2, band interpolation and search for valleys (26 atoms, 19 bands, 287 irreducible k-points): 2 s on 4 vCPUs (AMD EPYC).", "Together these used 69 vCPU-minutes."]}}